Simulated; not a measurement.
{"formula": "CsGaSe3", "space_group": "P2_1/c", "property": "point defect", "of": {"defect": "As on Se's site", "site": ["Se", "4e", 0.0508, 0.6757, 0.8632]}, "method": {"name": "r²SCAN+rVV10 supercell at one k-point, searched from several starting structures in PBEsol, corrected for its size, and set against HSE06's band edges", "program": "VASP 6.6.1, with our DFT code for the band edges and the permittivity, and pydefect 0.10.1 for the correction", "known_error": "Twenty-four acceptors' levels were 0.26 eV from measured ones on average, and mostly too deep; formation energies were 0.5 eV off for Schottky and Frenkel pairs, nearly all in halides, and a like calculation of neutral oxygen vacancies was 0.8 eV off."}, "notes": ["The remaining notes are on the crystal's structure and ground state.", "The gap in r²SCAN+rVV10 is typically 20 to 30% too narrow, by our tests."], "caution": "Some of these results are doubtful; see the notes after them.", "structure": {"cell": {"a": 7.633, "b": 12.934, "c": 6.677, "beta": 105.87}, "sites": [["Cs", "4e", 0.2432, 0.0803, 0.2081], ["Ga", "4e", 0.321, 0.7268, 0.3588], ["Se", "4e", 0.0508, 0.6757, 0.8632], ["Se", "4e", 0.2112, 0.5747, 0.153], ["Se", "4e", 0.5025, 0.6702, 0.6908]], "relaxed_in": "r²SCAN+rVV10", "starting_structure": "a measured one from the Crystallography Open Database"}, "values": {"host_band_gap_eV": 2.73, "stable_charges": [1, 0, -1], "transition_levels": [{"charges": "+1/0", "above_valence_band_eV": 0.74, "below_conduction_band_eV": 1.99}, {"charges": "0/-1", "above_valence_band_eV": 0.9, "below_conduction_band_eV": 1.83}], "formation_energy_with_fermi_level_at_valence_band_top_eV": {"+1": 0.69, "0": 1.43, "-1": 2.33}, "formation_energy_with_fermi_level_in_mid_gap_eV": 0.96, "growth_for_these_energies": {"favours_the_defect": "most", "chemical_potentials_from_elements_at_0_K_eV": {"As": -0.34, "Se": 0.0}, "in_equilibrium_with": ["elemental Se", "solid As₂Se₃ from the Materials Project"]}, "unpaired_electrons": {"+1": 0, "0": 1, "-1": 0}, "capture_of_a_carrier": {"charge_before": 0, "captures": "electron", "zero_phonon_line_eV": 1.83, "relaxation_energy_eV": 1.07, "mean_phonon_energy_meV": 13, "huang_rhys_factor": 85.1, "classical_barrier_to_nonradiative_capture_eV": 0.13, "emission_peak_if_radiative_eV": 0.76, "emission_width_at_300_K_eV": 0.56}}, "ground_state": {"method": "r²SCAN+rVV10", "program": "our DFT code", "energy_above_hull_meV_per_atom": 5, "magnetic_order": "none"}, "notes_on_the_results": {"notes": ["Charges from +1 to −1 were calculated, in a supercell of 60 atoms whose images lie 11.4 Å apart. There, at one mean-value k-point, away from Γ, VASP relaxed eleven defect structures with PBEsol, and then, with r²SCAN+rVV10, the best at each charge that the defect held. A relaxation stops, often at its first step in the second functional, once it is predicted to gain under 4 meV more in the first or 8 meV in the second, and that gain is counted. One that runs out of steps may have up to 50 meV left. The size correction (after Kumagai and Oba) uses a static permittivity of 6.8 to 10.6 by axis. Of three sites it is on the one that is lowest at a charge of −1, by 0.69 and 1.17 eV in PBEsol. Its other charges were started only there, and on another site its levels may differ.", "Aligned by the mean electrostatic potential, HSE06's valence-band top lies 0.34 eV below r²SCAN+rVV10's, and its conduction-band bottom 0.34 eV above r²SCAN+rVV10's, whose gap is 2.05 eV with the supercell's settings. Unless it is said below, a deep level stays put while those edges move, so its depth changes by that edge's shift.", "At a charge of −1, it has 2 Se at 2.41 to 2.51 Å and 1 Ga at 2.46 Å, where Se had 1 Se at 2.38 Å and 1 Ga at 2.42 Å, and lies 0.5 Å off the site, and one Se atom has moved 0.8 Å towards the defect's site. At a charge of 0, with one unpaired electron and 65% of the atoms' spin on one As, it has 1 Se at 2.36 Å and 1 Ga at 2.44 Å, where Se had 1 Se at 2.38 Å and 1 Ga at 2.42 Å. At a charge of +1, it has 2 Se at 2.36 to 2.61 Å and 1 Ga at 2.42 Å, where Se had 1 Se at 2.38 Å and 1 Ga at 2.42 Å, and lies 0.8 Å off the site.", "These energies put the crystal 5 meV per atom above its competing phases of other formulas, which is within the functional's error, so it is taken as level with them, which narrows the chemical potentials' range or fixes them.", "At a charge of 0 the defect can capture an electron from the conduction-band bottom, which frees 1.83 eV. The atoms then move, by 11.8 amu^½ Å in mass-weighted distance, and give 1.07 eV to phonons, so the emission peaks at 0.76 eV. Of that relaxation, 0.23 eV is the correction for the cell's size, mostly for the ions' polarisation beyond it. The motion and its forces are only those within the cell. By the forces that set off that motion, the phonons' mean energy is 13 meV, and so the Huang–Rhys factor is 85. That makes the band 0.27 eV wide at half its height in the cold, and 0.56 eV at 300 K. The two states' parabolas cross 0.13 eV up, which is the classical barrier to capture without light. Any error in HSE06's gap passes into these energies. Stiff modes rule the phonons' mean energy, so the Huang–Rhys factor is a lower bound. The electron is taken from its band's edge, though by this method it first traps itself in this crystal, by 0.93 eV, which would lower the zero-phonon line by as much. In our tests in GaN, this method's emission peaks were 0.15 to 0.9 eV too low.", "With the Fermi level less than 0.40 eV below the conduction-band bottom its energy is below zero, so it would form until it had pushed the Fermi level back.", "The charge 0 is stable by only 0.08 eV, which is within this method's error, so it may not be stable at all. Only the nearest neighbours are listed, so longer bonds may be left out. HSE06 often makes so wide a gap too narrow, by a few tenths of an eV or, in the widest, by over 2 eV, so levels may lie further from one edge or both than is given, and one just inside the true gap may be missed. The edges' error also passes into the formation energies of charged states, and of those with a shallow or localised carrier."]}, "run_times": {"this_property": ["Our DFT code, r²SCAN single point (20 atoms, 20 k-points): 20 s on 4 vCPUs (AMD EPYC).", "Our DFT code, r²SCAN single point (20 atoms, 60 k-points): 9 s on 16 vCPUs (AMD EPYC).", "Our DFT code, r²SCAN single point with band energies, 4 runs (20 atoms): from 15 s (20 k-points, bands at 27 k-points) to 37 s (40 k-points, bands at 4 k-points) on 16 vCPUs, summing to 91 s.", "Our DFT code, HSE06 single point with band energies (20 atoms, 18 k-points, bands at 3 k-points): 3.3 min on 32 vCPUs (Intel Xeon).", "Our DFT code, r²SCAN DFPT Γ-point phonons, permittivity and Born charges with their ground state (20 atoms, 32 k-points, further k-points of its own for the field's response): 3.2 min on 16 vCPUs (Intel Xeon).", "pydefect, finite-size charge corrections, 12 runs: 2 to 3 s each on 4 vCPUs, summing to 28 s.", "Its runs, timed or not, include those on the perfect crystal, and any on an element, but not those behind its hull of competing phases."]}}